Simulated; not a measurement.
{"formula": "ZrNbMn4", "space_group": "C2/m", "property": "magnetic ground state among collinear orders", "method": {"name": "r²SCAN", "program": "dft", "known_error": "On metals of V to Ni other than oxides and halides in our tests, it told rightly whether a magnet has a net moment or is an antiferromagnet in 82 of 96, made strong magnets' net moments 14% too large on average, and gave moments to 13 of 22 that have no magnetic order. Its competing phases and elements may have used any of our builds. Put on one zero, their energies agreed within 0.13 meV per atom in nine of ten, but about one magnetic run in fifty ended in another state."}, "notes": ["The moments are spins alone, and a site's is that within a sphere whose radius is about 0.4 of its atom's shortest bond.", "A label such as Mn1 counts that element's sites, in the structure's order.", "Plain r²SCAN's moments in the antiferromagnetic metals that we tested were about right where the measured ones are large, but 1 to 2 μB too high where those are about 2 μB or less. Plain r²SCAN also gives moments, small or large, to many metals that have no magnetic order.", "r²SCAN's large moments on Mn made several metals' volumes over 5% too large in our tests."], "caution": "Some of these results are doubtful; see the notes after them.", "values": {"magnetic_order": "antiferromagnetic", "kind_of_order_is_decided_in_this_method": true, "net_moment_μB_per_formula_unit": 0.0, "site_moments_μB": {"Zr": [0.23, -0.23], "Nb": [0.15, -0.15], "Mn1": [3.27, -3.27], "Mn2": [3.0, -3.0], "Mn4": [3.11, -3.11], "Mn3": [3.17, -3.17]}, "list_of_orders": [{"order": "the ground state's order (spins opposed in all of the Mn–Mn pairs at 2.47 Å, 2/3 at 2.57 Å, none at 2.60 Å and all at 2.63 Å)", "energy_meV_per_magnetic_atom": -54}, {"order": "spins opposed in all of the Mn–Mn pairs at 2.47 Å, none at 2.57 Å, none at 2.60 Å and all at 2.63 Å", "energy_meV_per_magnetic_atom": -28}, {"order": "spins opposed in 2/3 of the Mn–Mn pairs at 2.47 Å, 2/3 at 2.57 Å, 2/3 at 2.60 Å and 1/3 at 2.63 Å", "energy_meV_per_magnetic_atom": -19.6}, {"order": "spins opposed in half of the Mn–Mn pairs at 2.47 Å, 2/3 at 2.57 Å, 2/3 at 2.60 Å and half at 2.63 Å", "energy_meV_per_magnetic_atom": -13.3}, {"order": "spins opposed in all of the Mn–Mn pairs at 2.47 Å, none at 2.57 Å, none at 2.60 Å and none at 2.63 Å", "energy_meV_per_magnetic_atom": 0}]}, "structure": {"cell": {"a": 8.769, "b": 5.199, "c": 8.222, "beta": 90.43}, "sites": [["Zr", "4i", 0.3414, 0, 0.0733], ["Nb", "4i", 0.3454, 0, 0.4361], ["Mn", "2a", 0, 0, 0], ["Mn", "2c", 0, 0, 0.5], ["Mn", "4i", 0.1726, 0, 0.7421], ["Mn", "8j", 0.0888, 0.2528, 0.255]], "relaxed_in": "r²SCAN", "starting_structure": "a calculated one, made by putting other elements into a structure from the Materials Project or the Crystallography Open Database and relaxing it with the learned potential PET-OMat"}, "ground_state": {"method": "r²SCAN", "program": "dft", "energy_above_hull_meV_per_atom": 14}, "notes_on_the_results": {"notes": ["By their coarse meshes of k-points, the list's energies can be several meV off.", "The crystal's relaxation began in space group P-3m1 with 12 atoms in the primitive cell, and didn't keep that symmetry.", "Spins are opposed in all of the Mn3–Mn4 pairs at 2.46 Å and in all of the Mn2–Mn3 pairs at 2.49 Å.", "This is the lowest state found from 29 collinear starts. The list's distances and energies, per Mn, are from rougher runs with fewer k-points, on the structure relaxed from parallel spins. With the two compared states relaxed and with the full k-points, this state lies 108 meV per Mn below the state that parallel spins led to. Some spins of a parallel start turned over by themselves, so there is no relaxed parallel state to compare with. The list leaves out further states, from −12.2 up.", "By our own fit to the orders' energies, the couplings compete. So a non-collinear order, which this search leaves out, may be lower."]}}